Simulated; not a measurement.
{"formula": "SrAuSi3", "space_group": "I4mm", "property": "the elastic constants, and the bulk, shear and Young's moduli, in a hybrid", "method": {"name": "small strains in a hybrid, starting from the crystal as relaxed in r²SCAN0", "program": "dft", "run_in": "r²SCAN0", "as_run": ["The DFT code strained the relaxed crystal in r²SCAN0. Its stresses are corrected for a coarse k-mesh by runs of r²SCAN. r²SCAN has next to no gap there, so a second coarse mesh checks that correction. With unscreened exchange a metal's shear constants may be further off."], "in_general": "The crystal is strained slightly along each independent direction, in the hybrid that relaxed it and its own magnetic order. Each cell's atoms are relaxed on a coarse k-mesh, and r²SCAN's change of stress on a fine one corrects for that, except in a magnetic or correlated insulator, or where a strain nearly closes r²SCAN's gap. The moduli are Hill's means at 0 K. The DFT code relaxes the crystal and each strained cell's atoms, and gives the stresses. Our own scripts combine them and fit the constants.", "caveats": ["Those differ slightly, which adds to the error of any difference between the runs, and can by itself fail a check."]}, "notes": ["The DFT code strained the relaxed crystal in r²SCAN0. Its stresses are corrected for a coarse k-mesh by runs of r²SCAN. r²SCAN has next to no gap there, so a second coarse mesh checks that correction. With unscreened exchange a metal's shear constants may be further off."], "values": {"bulk_modulus_in_GPa": 95, "shear_modulus_in_GPa": 50, "Young's_modulus_in_GPa": 127}, "structure": {"cell": {"a": 4.387, "c": 9.967}, "sites": [["Sr", "2a", 0, 0, 0], ["Au", "2a", 0, 0, 0.3645], ["Si", "2a", 0, 0, 0.6168], ["Si", "4b", 0, 0.5, 0.2413]], "relaxed_in": "r²SCAN0", "starting_structure": "a calculated one from the Materials Project"}, "notes_on_the_results": {"notes": ["Elastic constants in GPa (atoms relaxed under strains of about 2%, x along a and y in the plane of a and b): C₁₁ = 148, C₁₂ = 80.5, C₁₃ = 58.4, C₃₃ = 165, C₄₄ = 67.7, C₆₆ = 36.5.", "A polycrystal, by Hill's mean: bulk modulus 94.9 GPa, shear modulus 49.7 GPa, Young's modulus 127 GPa, Poisson's ratio 0.28.", "With 243 k-points on the coarse mesh in place of 147, the bulk and shear moduli are 94.8 and 53.2 GPa, and single strains' stiffnesses move by up to 24%.", "Held at r²SCAN0's lattice and not its own, and with its atoms relaxed, r²SCAN gives a bulk modulus of 94.6 GPa and a shear modulus of 47.8 GPa."], "on_the_method": {"caveats": ["With 243 k-points on the coarse mesh in place of 147, the bulk and shear moduli are 94.8 and 53.2 GPa, and single strains' stiffnesses move by up to 24%."]}}, "run_times": {"this_calculation": ["r²SCAN relaxation in a fixed cell for the elastic constants, 5 runs (5 atoms, 16×16×16 k-mesh, 4 steps): 51 s to 3.0 min each on 16 vCPUs, summing to 7.3 min.", "r²SCAN0 relaxation in a fixed cell for the elastic constants, 4 runs (5 atoms, 147 k-points, 5 steps): 2.9 to 59 min each on 16 vCPUs (Intel Xeon), summing to 72 min.", "r²SCAN single point for the elastic constants, 8 runs (5 atoms): from 8 s (147 k-points) to 12 s (243 k-points) on 4 vCPUs (Intel Xeon), summing to 75 s.", "r²SCAN single point for the elastic constants, 4 runs (5 atoms, 16×16×16 k-mesh): 11 to 26 s each on 16 vCPUs, summing to 75 s.", "r²SCAN0 single point for the elastic constants, 4 runs (5 atoms, 243 k-points): 29 to 63 s each on 16 vCPUs (AMD EPYC), summing to 2.9 min.", "Together these used 22 vCPU-hours."]}}